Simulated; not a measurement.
{"molecule": "WOCl4(PMe3)", "what": "How tetrachlorooxo(trimethylphosphine)tungsten ionises, takes up an electron and breaks into ions, in the gas", "formula": "C3H9Cl4OPW", "ligands": {"PMe3": "trimethylphosphine"}, "about": "Each species is calculated as one molecule in vacuum, in its lowest form found. Molecules are chosen to fill series, and some have never been made.", "series": ["The ions of WOCl4L (L neutral), in the gas", "Ions by the loss of O from WOCl4L (L neutral), in the gas", "Ions by the loss of Cl from WOCl4L (L neutral), in the gas", "Ions by the loss of L from WOCl4L (L neutral), in the gas"], "method": {"program": "PySCF 2.15.1, with density fitting. Our own code converges most of its orbitals, by direct minimisation, moves the atoms, and does some of its sums in a faster order.", "structures": "Relaxed in ωB97X-D3(BJ) and def2-TZVP (def2-SVP on C and H past 12 atoms), with core potentials beyond Kr, and with diffuse s and p functions for an anion. Differences of its forces gave the harmonic vibrations. Hirshfeld's charges and spins rest on spherical, spin-restricted Hartree–Fock atoms in their ground configurations, with fractional fillings.", "search": "A neutral's shapes, conformers and spins were searched with the learned potential OrbMol-v2, and then with DFT. Each ion was relaxed in its likely spins, first in def2-SVP, from the neutral's structure, from forms that the potential proposed and, with up to 8 atoms, from stretched and bent ones. It's the lowest form that any start reached, even if its bonds changed. Other isomers weren't searched for, and may lie lower.", "energies": "Differences of single points on those structures, with all electrons and scalar relativity (X2C), in x2c-TZVPPall with diffuse s, p and d functions (on H, x2c-TZVPall with a diffuse s). Each electronic state is the lowest found in ωB97X-D3(BJ), and the other methods start from it. Open shells are unrestricted, and so is a singlet where that was found to lower it. The main method is ωB97M-V, whose VV10 term is added after convergence, and B2GP-PLYP is a double hybrid. Each species has the spin that is lowest in ωB97M-V, unless all three other functionals put another lower. PBE0, and r²SCAN more so, tend to spread a hole or an extra electron too widely, which makes such ions too stable. An anion counts only if it holds its electron, in ωB97M-V and at its own structure, since the energy of one that doesn't depends on the basis.", "shared_terms": "Every method's value includes the same spin–orbit shift, from two-component X2C with Boettger's screening, in a split-valence basis, with 30% exact and 70% non-collinear Slater exchange, whose spin part is scaled where a transition metal's spin would otherwise change. In tests that scaling itself lowered a state by up to 0.14 eV (2% of an ionisation energy), and which states had it isn't recorded. The shift can also miss much of a degenerate level's lowering, which matters most in small radicals of heavy metals. Adiabatic values and thresholds are for 0 K, with the same unscaled zero-point energies. Vertical ones have none. An affinity is positive where the anion lies below the neutral.", "neutrals_whose_search_was_refined_in_PBE0-D3(BJ)_in_dft": ["WOCl4(PMe3)", "WOCl4", "PMe3"]}, "checks_against_measurements": ["On 24 measured vertical ionisation energies of transition metals' compounds (d⁰ and d¹⁰ halides and oxides, metallocenes and two carbonyls), ωB97M-V is off by a mean of 0.22 eV (2.3%), which passes the limit of 5% that was set beforehand, as do its trends. It had no case like this one, so this counts as unchecked.", "On 23 measured adiabatic ionisation energies of transition metals' compounds (small oxides, carbonyls, Cp compounds and three monofluorides), ωB97M-V is off by a mean of 0.22 eV (2.9%), which passes the limit of 5% that was set beforehand, as do its trends. It had no case like this one, so this counts as unchecked.", "On 36 measured adiabatic electron affinities of transition metals' compounds (mostly oxides and carbonyls, with only two halides), ωB97M-V is off by a mean of 0.20 eV (9.8%), which passes the limit of 12% that was set beforehand, as do its trends. It had no case like this one, so this counts as unchecked.", "On 14 measured vertical detachment energies (two thirds of them of metal halides' closed-shell anions), ωB97M-V is off by a mean of 0.13 eV (2.7%), but that is too few to judge. It gave no value for 1 more. Its mean signed error is -2.0%, and its largest is 0.22 eV. Its differences between related molecules are 17% off, and 5 of the 5 that are clearly not zero have the right sign. The other methods' mean errors are PBE0-D3(BJ) 11.1% on 14, r²SCAN-D4 15.0% on 14, B2GP-PLYP-D3(BJ) 5.4% on 14, CCSD(T) 1.2% on 14.", "On 16 measured thresholds of dissociative ionisation (of halomethanes, three hydrides and three carbonyls), ωB97M-V is off by a mean of 0.25 eV (2.1%), which passes the limit of 3% that was set beforehand, as do its trends. It had no case like this one, so this counts as unchecked.", "Vertical affinities and the other thresholds have no check of their own."], "check_of_the_search": "120 of these molecules, of up to 25 atoms, were drawn at random and calculated again from other starts, with twice the search. Of 63 main-group ones, 59 kept their ionisation energies and adiabatic affinity within 0.05 eV (about 0.5% of an ionisation energy), and in 1 a value changed by over 0.2 eV or only one search found the ion. Of 57 with a transition metal, 54 kept their ionisation energies and adiabatic affinity within 0.05 eV (about 0.5% of an ionisation energy), and in none a value changed by over 0.2 eV or only one search found the ion.", "check_in_a_second_code": "Psi4 1.11 repeated ωB97M-V's single points for 56 small molecules drawn at random, from its own first guess and with no search for the electronic state. Of 99 adiabatic ionisation energies and affinities, 88 agree within 0.02 eV (about 0.2% of an ionisation energy, or 1% of an affinity), and 9 differ by over 0.1 eV. In 8 of those Psi4's total energies are the higher, as they would be if it stopped in a higher state. The median difference is 0.3 meV. ", "doubts": ["Some of these results are doubtful; see the notes after them."], "ionisation": {"vertical_ionisation_energy": {"eV": {"ωB97M-V": 9.67, "PBE0-D3(BJ)": 9.4, "r²SCAN-D4": 9.22, "B2GP-PLYP-D3(BJ)": 9.61}, "agreement": "They agree on its sign, and span 0.45 eV (5% of ωB97M-V's).", "of_which_eV": {"spin–orbit": -0.02}}, "adiabatic_ionisation_energy": {"the_ion_is": "loosely held pieces", "eV": {"ωB97M-V": 8.44, "PBE0-D3(BJ)": 8.27, "r²SCAN-D4": 8.12, "B2GP-PLYP-D3(BJ)": 8.52}, "agreement": "They agree on its sign, and span 0.40 eV (5% of ωB97M-V's).", "of_which_eV": {"zero-point": -0.06, "spin–orbit": 0.0}}, "the_ion's_relaxation_from_the_neutral's_structure_in_ωB97M-V_eV": -1.19, "the_orbital_that_is_emptied_in_ωB97M-V": {"percent_on": {"Cl 3p": 57, "P 3p": 22, "C 2p": 5, "W 5d": 4, "P 3s": 4}, "rms_radius_Å": 2.3, "without_that_electron_it_is_a": "doublet"}, "notes": ["WOCl4(PMe3)⁺ has 1 stretched or broken W–P bond (4.17 Å). Without the long bond, its pieces are WOCl4 (Hirshfeld charge +0.20) and C3H9P (Hirshfeld charge +0.80).", "A spectrum is unlikely to show the adiabatic value, since that form is so unlike the neutral, and a barrier may lie between them."]}, "attachment": {"vertical_electron_affinity": {"eV": {"ωB97M-V": 3.04, "PBE0-D3(BJ)": 2.79, "r²SCAN-D4": 2.59, "B2GP-PLYP-D3(BJ)": 2.67}, "agreement": "They agree on its sign, and span 0.45 eV (15% of ωB97M-V's).", "of_which_eV": {"spin–orbit": 0.02}}, "adiabatic_electron_affinity": {"eV": {"ωB97M-V": 3.46, "PBE0-D3(BJ)": 3.17, "r²SCAN-D4": 3.03, "B2GP-PLYP-D3(BJ)": 3.09}, "agreement": "They agree on its sign, and span 0.43 eV (12% of ωB97M-V's).", "of_which_eV": {"zero-point": 0.04, "spin–orbit": 0.01}}, "anion's_vertical_detachment_energy": {"eV": {"ωB97M-V": 3.76, "PBE0-D3(BJ)": 3.47, "r²SCAN-D4": 3.25, "B2GP-PLYP-D3(BJ)": 3.35}, "agreement": "They agree on its sign, and span 0.51 eV (14% of ωB97M-V's).", "of_which_eV": {"spin–orbit": 0.01}}, "the_ion's_relaxation_from_the_neutral's_structure_in_ωB97M-V_eV": -0.4, "the_extra_electron's_orbital_in_the_relaxed_anion_in_ωB97M-V": {"percent_on": {"W 5d": 68, "Cl 3p": 28}, "rms_radius_Å": 1.8, "without_that_electron_it_is_a": "singlet"}}, "breaking": {"a_threshold_is": "The least energy that an electron has to bring, for two parts at rest in their lowest forms. An ion can appear later than that, since no barrier or rate of breaking is calculated, and attachment happens only at the molecule's resonances, which aren't calculated either. A negative threshold means that the step gives out energy. To break a bond into neutrals or an ion pair, an electron usually has to excite the molecule first, which can take several eV more than the energy given. Only the breaks that are listed were calculated, and another, such as one within a ligand or the loss of H2 or HX, may need less.", "breaks": [{"parts": [{"species": "WCl4(PMe3)", "name": "tetrachloro(trimethylphosphine)tungsten", "spins": {"WCl4(PMe3)": "triplet", "WCl4(PMe3)⁺": "doublet", "WCl4(PMe3)⁻": "quartet"}, "in_ωB97M-V_eV": {"adiabatic ionisation energy": 7.52, "adiabatic electron affinity": 2.17}}, {"species": "O", "name": "oxygen atom", "spins": {"O": "triplet", "O⁺": "quartet", "O⁻": "doublet"}, "in_ωB97M-V_eV": {"adiabatic ionisation energy": 13.79, "adiabatic electron affinity": 1.47}}], "thresholds": [{"bond dissociation energy at 0 K": "WOCl4(PMe3) → WCl4(PMe3) + O", "eV": {"ωB97M-V": 5.25, "PBE0-D3(BJ)": 5.35, "r²SCAN-D4": 5.81, "B2GP-PLYP-D3(BJ)": 5.88}, "agreement": "They agree on its sign, and span 0.63 eV (12% of ωB97M-V's).", "of_which_eV": {"zero-point": -0.12, "spin–orbit": -0.01}}, {"dissociative ionisation": "e⁻ + WOCl4(PMe3) → WCl4(PMe3)⁺ + O + 2 e⁻", "eV": {"ωB97M-V": 12.77, "PBE0-D3(BJ)": 12.64, "r²SCAN-D4": 12.97, "B2GP-PLYP-D3(BJ)": 13.11}, "agreement": "They agree on its sign, and span 0.47 eV (4% of ωB97M-V's).", "of_which_eV": {"zero-point": -0.1, "spin–orbit": -0.03}, "dissociation_energy_of_WOCl4(PMe3)⁺_into_these_in_ωB97M-V_eV": 4.33}, {"dissociative ionisation": "e⁻ + WOCl4(PMe3) → WCl4(PMe3) + O⁺ + 2 e⁻", "eV": {"ωB97M-V": 19.03, "PBE0-D3(BJ)": 19.18, "r²SCAN-D4": 19.5, "B2GP-PLYP-D3(BJ)": 19.53}, "agreement": "They agree on its sign, and span 0.50 eV (3% of ωB97M-V's).", "of_which_eV": {"zero-point": -0.12, "spin–orbit": -0.01}, "dissociation_energy_of_WOCl4(PMe3)⁺_into_these_in_ωB97M-V_eV": 10.6}, {"dissociative attachment": "e⁻ + WOCl4(PMe3) → WCl4(PMe3)⁻ + O", "eV": {"ωB97M-V": 3.08, "PBE0-D3(BJ)": 3.36, "r²SCAN-D4": 3.89, "B2GP-PLYP-D3(BJ)": 3.91}, "agreement": "They agree on its sign, and span 0.83 eV (27% of ωB97M-V's).", "of_which_eV": {"zero-point": -0.15, "spin–orbit": -0.01}, "dissociation_energy_of_WOCl4(PMe3)⁻_into_these_in_ωB97M-V_eV": 6.55}, {"dissociative attachment": "e⁻ + WOCl4(PMe3) → WCl4(PMe3) + O⁻", "eV": {"ωB97M-V": 3.78, "PBE0-D3(BJ)": 3.98, "r²SCAN-D4": 4.32, "B2GP-PLYP-D3(BJ)": 4.51}, "agreement": "They agree on its sign, and span 0.73 eV (19% of ωB97M-V's).", "of_which_eV": {"zero-point": -0.12, "spin–orbit": -0.01}, "dissociation_energy_of_WOCl4(PMe3)⁻_into_these_in_ωB97M-V_eV": 7.24}, {"ion pair": "e⁻ + WOCl4(PMe3) → WCl4(PMe3)⁺ + O⁻ + e⁻", "eV": {"ωB97M-V": 11.3, "PBE0-D3(BJ)": 11.28, "r²SCAN-D4": 11.48, "B2GP-PLYP-D3(BJ)": 11.74}, "agreement": "They agree on its sign, and span 0.46 eV (4% of ωB97M-V's).", "of_which_eV": {"zero-point": -0.1, "spin–orbit": -0.03}}]}, {"parts": [{"species": "WOCl3(PMe3)", "name": "trichlorooxo(trimethylphosphine)tungsten", "spins": {"WOCl3(PMe3)": "doublet", "WOCl3(PMe3)⁺": "singlet", "WOCl3(PMe3)⁻": "singlet"}, "in_ωB97M-V_eV": {"adiabatic ionisation energy": 7.52, "adiabatic electron affinity": 1.89}}, {"species": "Cl", "name": "chlorine atom", "spins": {"Cl": "doublet", "Cl⁺": "triplet", "Cl⁻": "singlet"}, "in_ωB97M-V_eV": {"adiabatic ionisation energy": 12.99, "adiabatic electron affinity": 3.59}}], "thresholds": [{"bond dissociation energy at 0 K": "WOCl4(PMe3) → WOCl3(PMe3) + Cl", "eV": {"ωB97M-V": 2.06, "PBE0-D3(BJ)": 2.22, "r²SCAN-D4": 2.44, "B2GP-PLYP-D3(BJ)": 2.39}, "agreement": "They agree on its sign, and span 0.38 eV (18% of ωB97M-V's).", "of_which_eV": {"zero-point": -0.06, "spin–orbit": -0.06}}, {"dissociative ionisation": "e⁻ + WOCl4(PMe3) → WOCl3(PMe3)⁺ + Cl + 2 e⁻", "eV": {"ωB97M-V": 9.57, "PBE0-D3(BJ)": 9.5, "r²SCAN-D4": 9.55, "B2GP-PLYP-D3(BJ)": 9.59}, "agreement": "They agree on its sign, and span 0.09 eV (1% of ωB97M-V's).", "of_which_eV": {"zero-point": -0.03, "spin–orbit": -0.05}, "dissociation_energy_of_WOCl4(PMe3)⁺_into_these_in_ωB97M-V_eV": 1.14}, {"dissociative ionisation": "e⁻ + WOCl4(PMe3) → WOCl3(PMe3) + Cl⁺ + 2 e⁻", "eV": {"ωB97M-V": 15.04, "PBE0-D3(BJ)": 15.19, "r²SCAN-D4": 15.46, "B2GP-PLYP-D3(BJ)": 15.28}, "agreement": "They agree on its sign, and span 0.42 eV (3% of ωB97M-V's).", "of_which_eV": {"zero-point": -0.06, "spin–orbit": -0.03}, "dissociation_energy_of_WOCl4(PMe3)⁺_into_these_in_ωB97M-V_eV": 6.6}, {"dissociative attachment": "e⁻ + WOCl4(PMe3) → WOCl3(PMe3)⁻ + Cl", "eV": {"ωB97M-V": 0.17, "PBE0-D3(BJ)": 0.54, "r²SCAN-D4": 0.85, "B2GP-PLYP-D3(BJ)": 0.65}, "agreement": "They agree on its sign, and span 0.68 eV (400% of ωB97M-V's).", "of_which_eV": {"zero-point": -0.09, "spin–orbit": -0.1}, "dissociation_energy_of_WOCl4(PMe3)⁻_into_these_in_ωB97M-V_eV": 3.63}, {"dissociative attachment": "e⁻ + WOCl4(PMe3) → WOCl3(PMe3) + Cl⁻", "eV": {"ωB97M-V": -1.53, "PBE0-D3(BJ)": -1.3, "r²SCAN-D4": -1.13, "B2GP-PLYP-D3(BJ)": -1.12}, "agreement": "They agree on its sign, and span 0.41 eV (27% of ωB97M-V's).", "of_which_eV": {"zero-point": -0.06, "spin–orbit": -0.02}, "dissociation_energy_of_WOCl4(PMe3)⁻_into_these_in_ωB97M-V_eV": 1.93}, {"ion pair": "e⁻ + WOCl4(PMe3) → WOCl3(PMe3)⁺ + Cl⁻ + e⁻", "eV": {"ωB97M-V": 5.99, "PBE0-D3(BJ)": 5.98, "r²SCAN-D4": 5.98, "B2GP-PLYP-D3(BJ)": 6.08}, "agreement": "They agree on its sign, and span 0.10 eV (2% of ωB97M-V's).", "of_which_eV": {"zero-point": -0.03, "spin–orbit": -0.01}}]}, {"parts": [{"species": "WOCl4", "name": "tetrachlorooxotungsten", "spins": {"WOCl4": "singlet", "WOCl4⁺": "doublet", "WOCl4⁻": "doublet"}, "in_ωB97M-V_eV": {"adiabatic ionisation energy": 10.39, "adiabatic electron affinity": 3.85}}, {"species": "PMe3", "name": "trimethylphosphine", "spins": {"PMe3": "singlet", "PMe3⁺": "doublet"}, "in_ωB97M-V_eV": {"adiabatic ionisation energy": 7.79}, "notes": ["No form of PMe3⁻ was found that holds its electron and lies less than 1 eV above PMe3, in ωB97X-D3(BJ) and without zero-point energy."]}], "thresholds": [{"bond dissociation energy at 0 K": "WOCl4(PMe3) → WOCl4 + PMe3", "eV": {"ωB97M-V": 1.06, "PBE0-D3(BJ)": 1.14, "r²SCAN-D4": 1.03, "B2GP-PLYP-D3(BJ)": 1.31}, "agreement": "They agree on its sign, and span 0.28 eV (26% of ωB97M-V's).", "of_which_eV": {"zero-point": -0.08, "spin–orbit": -0.01}}, {"dissociative ionisation": "e⁻ + WOCl4(PMe3) → WOCl4⁺ + PMe3 + 2 e⁻", "eV": {"ωB97M-V": 11.45, "PBE0-D3(BJ)": 11.39, "r²SCAN-D4": 11.24, "B2GP-PLYP-D3(BJ)": 11.62}, "agreement": "They agree on its sign, and span 0.38 eV (3% of ωB97M-V's).", "of_which_eV": {"zero-point": -0.07, "spin–orbit": -0.02}, "dissociation_energy_of_WOCl4(PMe3)⁺_into_these_in_ωB97M-V_eV": 3.01}, {"dissociative ionisation": "e⁻ + WOCl4(PMe3) → WOCl4 + PMe3⁺ + 2 e⁻", "eV": {"ωB97M-V": 8.85, "PBE0-D3(BJ)": 8.72, "r²SCAN-D4": 8.54, "B2GP-PLYP-D3(BJ)": 8.99}, "agreement": "They agree on its sign, and span 0.45 eV (5% of ωB97M-V's).", "of_which_eV": {"zero-point": -0.09, "spin–orbit": -0.01}, "dissociation_energy_of_WOCl4(PMe3)⁺_into_these_in_ωB97M-V_eV": 0.41}, {"dissociative attachment": "e⁻ + WOCl4(PMe3) → WOCl4⁻ + PMe3", "eV": {"ωB97M-V": -2.79, "PBE0-D3(BJ)": -2.42, "r²SCAN-D4": -2.33, "B2GP-PLYP-D3(BJ)": -2.21}, "agreement": "They agree on its sign, and span 0.58 eV (21% of ωB97M-V's).", "of_which_eV": {"zero-point": -0.1, "spin–orbit": -0.01}, "dissociation_energy_of_WOCl4(PMe3)⁻_into_these_in_ωB97M-V_eV": 0.68}, {"ion pair": "e⁻ + WOCl4(PMe3) → WOCl4⁻ + PMe3⁺ + e⁻", "eV": {"ωB97M-V": 5.0, "PBE0-D3(BJ)": 5.15, "r²SCAN-D4": 5.18, "B2GP-PLYP-D3(BJ)": 5.47}, "agreement": "They agree on its sign, and span 0.47 eV (9% of ωB97M-V's).", "of_which_eV": {"zero-point": -0.11, "spin–orbit": -0.01}}]}], "notes": ["In ωB97M-V the lowest dissociative ionisation here is e⁻ + WOCl4(PMe3) → WOCl4 + PMe3⁺ + 2 e⁻, at 8.85 eV. It's the lowest in the other methods too.", "In ωB97M-V the lowest dissociative attachment here is e⁻ + WOCl4(PMe3) → WOCl4⁻ + PMe3, at -2.79 eV. It's the lowest in the other methods too."]}, "structures": [{"species": "WOCl4(PMe3)", "spin": "singlet", "in_ωB97X-D3(BJ)": {"parts": [{"part": "W", "count": 1, "Hirshfeld_charge_e": 0.55}, {"part": "O", "count": 1, "distances_Å": {"W–O": 1.686}, "Hirshfeld_charge_e": -0.26}, {"part": "Cl", "count": 2, "distances_Å": {"W–Cl": 2.309}, "Hirshfeld_charge_e": -0.13}, {"part": "Cl", "count": 1, "distances_Å": {"W–Cl": 2.453}, "Hirshfeld_charge_e": -0.28}, {"part": "Cl", "count": 1, "distances_Å": {"W–Cl": 2.272}, "Hirshfeld_charge_e": -0.11}, {"part": "PMe3", "count": 1, "distances_Å": {"W–P": 2.561}, "Hirshfeld_charge_e": 0.37}], "angles_degrees": {"Cl–W–Cl": [85, 86, 91, 97, 98, 163], "Cl–W–O": [92, 104, 166], "Cl–W–P": [77, 81, 82, 167], "O–W–P": [89]}, "zero_point_energy_eV": 3.412, "atoms_Å": "W 0.000 0.000 0.000; O 0.223 -1.094 -1.263; Cl -1.576 -1.345 1.019; Cl 1.959 1.113 -0.494; Cl 0.066 1.226 2.123; Cl -1.447 1.526 -0.861; C 0.864 -2.050 2.975; P 1.577 -1.408 1.445; C 3.089 -0.574 1.973; C 2.117 -2.861 0.513; H 0.072 -2.773 2.745; H 0.432 -1.214 3.542; H 1.653 -2.538 3.565; H 2.818 0.368 2.469; H 3.718 -0.351 1.103; H 3.638 -1.223 2.671; H 1.232 -3.443 0.220; H 2.627 -2.529 -0.402; H 2.794 -3.488 1.112"}}, {"species": "WOCl4(PMe3)⁺", "spin": "doublet", "⟨S²⟩_in_ωB97M-V": 0.75, "starts_relaxed": {"by the learned potential": 22, "by DFT": 3}, "in_ωB97X-D3(BJ)": {"parts": [{"part": "W", "count": 1, "Hirshfeld_charge_e": 0.7, "Hirshfeld_spin": 0.01}, {"part": "O", "count": 1, "distances_Å": {"W–O": 1.659}, "Hirshfeld_charge_e": -0.21, "Hirshfeld_spin": 0.0}, {"part": "Cl", "count": 2, "distances_Å": {"W–Cl": 2.241}, "Hirshfeld_charge_e": -0.03, "Hirshfeld_spin": 0.01}, {"part": "Cl", "count": 2, "distances_Å": {"W–Cl": 2.327}, "Hirshfeld_charge_e": -0.11, "Hirshfeld_spin": 0.04}, {"part": "PMe3", "count": 1, "distances_Å": {"W–P": 4.17}, "Hirshfeld_charge_e": 0.8, "Hirshfeld_spin": 0.88}], "angles_degrees": {"Cl–W–Cl": [83, 86, 91, 152], "Cl–W–O": [103, 105], "Cl–W–P": [47, 133], "O–W–P": [82]}, "zero_point_energy_eV": 3.357, "atoms_Å": "W 0.000 0.000 0.000; O 1.396 0.749 -0.491; Cl 0.538 -2.169 0.166; Cl -0.017 0.217 2.230; Cl -1.547 1.738 -0.029; Cl -1.013 -0.557 -2.020; C -2.630 3.741 -2.723; P -1.649 2.282 -3.076; C 0.100 2.667 -3.082; C -2.153 1.542 -4.629; H -2.293 4.194 -1.780; H -2.509 4.466 -3.545; H -3.690 3.464 -2.637; H 0.679 1.753 -3.272; H 0.389 3.090 -2.110; H 0.303 3.402 -3.878; H -2.035 2.283 -5.438; H -1.529 0.663 -4.840; H -3.207 1.236 -4.570"}}, {"species": "WOCl4(PMe3)⁻", "spin": "doublet", "⟨S²⟩_in_ωB97M-V": 0.76, "starts_relaxed": {"by the learned potential": 22, "by DFT": 3}, "in_ωB97X-D3(BJ)": {"parts": [{"part": "W", "count": 1, "Hirshfeld_charge_e": 0.41, "Hirshfeld_spin": 0.78}, {"part": "O", "count": 1, "distances_Å": {"W–O": 1.692}, "Hirshfeld_charge_e": -0.32, "Hirshfeld_spin": -0.04}, {"part": "Cl", "count": 2, "distances_Å": {"W–Cl": 2.399}, "Hirshfeld_charge_e": -0.29, "Hirshfeld_spin": 0.07}, {"part": "Cl", "count": 1, "distances_Å": {"W–Cl": 2.526}, "Hirshfeld_charge_e": -0.34, "Hirshfeld_spin": 0.01}, {"part": "Cl", "count": 1, "distances_Å": {"W–Cl": 2.361}, "Hirshfeld_charge_e": -0.3, "Hirshfeld_spin": 0.06}, {"part": "PMe3", "count": 1, "distances_Å": {"W–P": 2.508}, "Hirshfeld_charge_e": 0.15, "Hirshfeld_spin": 0.04}], "angles_degrees": {"Cl–W–Cl": [85, 86, 91, 92, 171], "Cl–W–O": [94, 106, 162], "Cl–W–P": [75, 87, 88, 167], "O–W–P": [87]}, "zero_point_energy_eV": 3.376, "atoms_Å": "W 0.000 0.000 0.000; O 0.242 -1.171 -1.197; Cl -2.085 -0.940 0.725; Cl 2.135 1.033 -0.355; Cl 0.007 1.210 2.218; Cl -1.108 1.789 -1.070; C 0.140 -2.124 3.013; P 1.128 -1.567 1.600; C 2.674 -0.979 2.339; C 1.602 -3.112 0.768; H -0.763 -2.622 2.638; H -0.169 -1.238 3.583; H 0.724 -2.809 3.648; H 2.460 -0.043 2.873; H 3.388 -0.758 1.535; H 3.087 -1.733 3.028; H 0.695 -3.572 0.350; H 2.268 -2.866 -0.070; H 2.100 -3.813 1.456"}}], "notes_on_the_results": {"doubts": ["ωB97M-V lies 0.37 eV outside the other functionals' range for e⁻ + WOCl4(PMe3) → WOCl3(PMe3)⁻ + Cl (and over 0.3 eV for 1 more threshold), so the main value is unsure. In smaller compounds of transition metals where it did so, CCSD(T) usually lay towards the others."]}, "run_times": ["ωB97X-D3(BJ) relaxations of a neutral species, with its vibrations, and its single points in four functionals and with spin–orbit coupling, and its ions at that structure, its Hartree–Fock orbitals and its dipole in small fields, in PySCF, 3 runs (18 to 19 atoms): 2,121 to 3,445 s each on 16 vCPUs (AMD EPYC, Intel Xeon).", "search over the ions' shapes, conformers and spins, with the learned potential OrbMol-v2, 5 runs (6 to 19 atoms): 29 to 138 s each on 4 vCPUs (AMD EPYC).", "ωB97X-D3(BJ) relaxations of a cation, with its vibrations, and its single points in four functionals and with spin–orbit coupling, in PySCF, 3 runs (18 to 19 atoms): 1,247 to 3,302 s each on 16 vCPUs (AMD EPYC).", "ωB97X-D3(BJ) relaxations of an anion, with its vibrations, and its single points in four functionals and with spin–orbit coupling, in PySCF, 3 runs (18 to 19 atoms): 1,945 to 3,730 s each on 16 vCPUs (AMD EPYC).", "search over shapes, conformers and spins, with the learned potential OrbMol-v2, 2 runs (18 atoms): 93 to 118 s each on 4 vCPUs (AMD EPYC).", "ωB97X-D3(BJ) relaxations of a neutral species, with its vibrations, and its single points in four functionals and with spin–orbit coupling, and its ions at that structure, its Hartree–Fock orbitals and its dipole in small fields, in PySCF, 3 runs (1 to 13 atoms): 20 to 248 s each on 4 vCPUs (AMD EPYC).", "ωB97X-D3(BJ) relaxations of a cation, with its vibrations, and its single points in four functionals and with spin–orbit coupling, in PySCF, 3 runs (1 to 13 atoms): 7 to 298 s each on 4 vCPUs (AMD EPYC).", "ωB97X-D3(BJ) relaxations of an anion, with its vibrations, and its single points in four functionals and with spin–orbit coupling, in PySCF, 2 runs (1 atoms): 10 to 13 s each on 4 vCPUs (AMD EPYC).", "ωB97X-D3(BJ) relaxations of a neutral species, with its vibrations, and its single points in four functionals and with spin–orbit coupling, and its ions at that structure, its Hartree–Fock orbitals and its dipole in small fields, in PySCF (6 atoms): 1,212 s on 8 vCPUs (AMD EPYC).", "ωB97X-D3(BJ) relaxations of a cation, with its vibrations, and its single points in four functionals and with spin–orbit coupling, in PySCF (6 atoms): 1,241 s on 8 vCPUs (AMD EPYC).", "ωB97X-D3(BJ) relaxations of an anion, with its vibrations, and its single points in four functionals and with spin–orbit coupling, in PySCF (6 atoms): 1,300 s on 8 vCPUs (AMD EPYC).", "ωB97X-D3(BJ) relaxations of an anion, in PySCF (13 atoms): 48 s on 4 vCPUs (AMD EPYC)."]}